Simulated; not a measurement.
{"formula": "CoSb2F12", "space_group": "P-1", "property": "electric field gradients and quadrupole couplings", "method": {"name": "r²SCAN+U+rVV10 (U = 2.3 eV on Co)", "program": "dft", "known_error": "In our tests on 74 crystals, none a known magnet or with a U, 83 quadrupole couplings lay typically 10% from the measured ones, but small ones can be far off, and in four salts with nearly degenerate d orbitals Fe's Mössbauer splittings were mostly 1.6 to 3 times too large."}, "notes": ["The gradients are for atoms at rest. Vzz is the tensor's principal value of largest size. A coupling is the size of eQVzz/h, for the isotope's tabulated quadrupole moment Q (Stone, IAEA, INDC(NDS)-0833, 2021). A site's number counts its element's sites in the structure's order.", "Spin–orbit coupling is left out, which can move the gradients at and beside Sb. In our tests it moved some heavy elements' by next to nothing, and Bi's in Bi₂Se₃ by over half.", "The gradients are those of the magnetic state, whose order, uneven filling of the orbitals or slight distortion can give a site a gradient or an asymmetry that the structure's symmetry forbids. Where it makes a site's atoms differ, the largest is given. An NQR line leaves out the hyperfine field of that order, which would split it.", "The remaining notes are on the crystal's structure and ground state.", "In our tests on five chlorides and bromides, the gap in r²SCAN with a U was up to 1.5 eV too narrow. We have tested no fluoride, whose gap may be several eV too narrow.", "r²SCAN+U+rVV10 can choose the wrong magnetic order, or give one to a crystal that really has none."], "caution": "The crystal's structure or ground state is in some doubt; see the notes after the results.", "values": {"sites": {"Co": {"Vzz_1e21_V_per_m2": 8.81, "asymmetry": 0.18, "isotope": "59Co", "quadrupole_coupling_size_MHz": 89.5, "highest_NQR_line_MHz": 19.1}, "Sb": {"Vzz_1e21_V_per_m2": 5.15, "asymmetry": 0.24, "Vzz_axis": "at 60° to its shortest bond (to F)", "isotope": "121Sb", "quadrupole_coupling_size_MHz": 67.7, "highest_NQR_line_MHz": 20.1}, "F1": {"Vzz_1e21_V_per_m2": 18.2, "asymmetry": 0.02}, "F2": {"Vzz_1e21_V_per_m2": 15.6, "asymmetry": 0.17}, "F3": {"Vzz_1e21_V_per_m2": 16.4, "asymmetry": 0.14}, "F4": {"Vzz_1e21_V_per_m2": 14.7, "asymmetry": 0.24}, "F5": {"Vzz_1e21_V_per_m2": 17.2, "asymmetry": 0.02}, "F6": {"Vzz_1e21_V_per_m2": 17.3, "asymmetry": 0.02}}}, "structure": {"cell": {"a": 4.948, "b": 5.365, "c": 8.515, "alpha": 74.48, "beta": 89.87, "gamma": 62.85}, "sites": [["Co", "1a", 0, 0, 0], ["Sb", "2i", 0.2616, 0.5109, 0.7323], ["F", "2i", 0.0354, 0.2583, 0.4499], ["F", "2i", -0.0016, 0.7318, 0.8698], ["F", "2i", 0.0683, 0.2626, 0.7987], ["F", "2i", 0.463, 0.7441, 0.061], ["F", "2i", 0.453, 0.7439, 0.7138], ["F", "2i", 0.4606, 0.7458, 0.3699]], "relaxed_in": "r²SCAN+U+rVV10 (U = 2.3 eV on Co)", "starting_structure": "a guess, made by putting other elements into another crystal's structure, and relaxing or resizing it with learned potentials"}, "ground_state": {"method": "r²SCAN+U+rVV10", "program": "dft", "energy_above_hull_meV_per_atom": 0, "magnetic_order": "antiferromagnetic"}, "notes_on_the_results": {"notes": ["By Löwdin's projections, Sb's p orbital along the axis of Vzz holds 0.48 electrons, and the two across it 0.49 each on average. These counts move charge from anions to cations, so they compare only between sites with like neighbours, and to about 0.03 electron. In our tests an imbalance of under 0.2 electron followed the gradient poorly.", "The remaining notes are on the crystal's structure and ground state.", "The electrons with a U may settle in several states, and this is the lowest that a search found in this cell."]}, "run_times": {"this_property": ["r²SCAN+U+rVV10 single point with electric field gradients (30 atoms, 128 k-points, spin-polarised): 97 s on 16 vCPUs (AMD EPYC).", "r²SCAN+U+rVV10 single point (30 atoms, 128 k-points, spin-polarised): 1.9 min on 16 vCPUs (AMD EPYC).", "Together these used 56 vCPU-minutes."]}}